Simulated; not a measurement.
{"formula": "BaSr2SnCl8", "space_group": "Pmmm", "property": "spin–orbit splittings at the band edges", "method": {"name": "r²SCAN with spin–orbit coupling", "program": "dft", "known_error": "In our tests on 11 semiconductors with no atom heavier than tellurium, r²SCAN's split-off energies were typically 5% under the measured ones (in Carrier and Wei, arXiv:cond-mat/0403409), while its gaps are usually too narrow, and its spin splittings have had only one test against measurement (Sakano et al., arXiv:1205.3005)."}, "notes": ["The bands, and so the gap, were made self-consistent with spin–orbit coupling, with no atom moved.", "The crystal has an inversion, which with time reversal keeps every level twofold, so no band's spins are split.", "Coordinates of k are in the reciprocal axes of the conventional cell.", "The remaining notes are on the crystal's structure and ground state.", "The gap of a halide in r²SCAN+rVV10 is typically 25 to 35% too narrow, by our tests."], "structure": {"cell": {"a": 4.986, "b": 7.024, "c": 9.854}, "sites": [["Ba", "1a", 0, 0, 0], ["Sr", "2t", 0.5, 0.5, 0.2565], ["Sn", "1c", 0, 0, 0.5], ["Cl", "2o", 0.5, 0.2621, 0], ["Cl", "2p", 0.5, 0.2441, 0.5], ["Cl", "4u", 0, 0.255, 0.2604]], "relaxed_in": "r²SCAN+rVV10", "starting_structure": "a calculated one from the Alexandria database"}, "values": {"r²SCAN_gap_without_the_coupling_eV": 4.08, "r²SCAN_gap_with_the_coupling_eV": 3.97, "valence_top_at": "zone-boundary point k = (0.5, 0.5, 0)", "conduction_bottom_at": "zone-boundary point k = (0, 0, 0.5)", "valence_spin_splitting_meV": 0, "valence_spin_splitting_coefficient_α_eV_Å": 0, "conduction_spin_splitting_meV": 0, "conduction_spin_splitting_coefficient_α_eV_Å": 0}, "ground_state": {"method": "r²SCAN+rVV10", "program": "dft", "energy_above_hull_meV_per_atom": 35, "magnetic_order": "none"}, "notes_on_the_results": {"notes": ["Without the coupling, the conduction edge at the zone-boundary point k = (0, 0.5, 0) has three levels within 854 meV. With it, the second pair of levels there lies 668 meV higher than the first, and the third 1.02 eV higher. The closest fit to one threefold level has a split-off energy of 484 meV. That doesn't count as a value, since levels so far apart may be unrelated, and fit by chance.", "Without the coupling, the valence edge isn't a threefold level that lies clear of the other bands, so it gets no split-off energy.", "The remaining notes are on the crystal's structure and ground state.", "The crystal's relaxation began in space group P2/m with 12 atoms in the primitive cell, and ended within 0.03 Å of the higher symmetry of space group Pmmm."]}, "run_times": {"this_property": ["r²SCAN single point, 2 runs (12 atoms): 14 s (36 k-points) and 28 s (108 k-points) on 4 vCPUs (Intel Xeon).", "r²SCAN single point with band energies (12 atoms, 36 k-points, bands at 76 k-points): 11 s on 16 vCPUs (Intel Xeon).", "r²SCAN single point with band energies (12 atoms, 36 k-points, bands at 24 k-points): 22 s on 4 vCPUs (Intel Xeon).", "r²SCAN+SOC single point with band energies (12 atoms, 36 k-points, with a search for the band edges over many further k-points): 18 s on 16 vCPUs (Intel Xeon).", "Together these used 12 vCPU-minutes."]}}